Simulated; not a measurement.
{"step": "Al(CH3)2Cl* → Al(CH3)Cl* + CH3*", "covered_by": "acac*, 4 in the cell, or 2.5 a nm²", "abbreviations": {"acac": "acetylacetonate, C5H7O2"}, "face": "RuAl(100)", "about": "Part of a network of reactions for the thermal atomic layer deposition of RuAl on itself. The slab was cut from the crystal at rev-vdW-DF2's lattice (a = 2.993 Å), and is 8.8 Å thick, with its lowest 57% of atoms held and Al outermost. In rev-vdW-DF2 it had the lowest surface energy of 8 endings of 5 low-index faces that aren't polar, each in its smallest cell, at chemical potentials midway between those of the film's equilibria with its two neighbouring solids. In rev-vdW-DF2's tests of this slab with Cl, CO and an adatom, a finer k-mesh than the energies' moved an energy of adsorption by up to 0.02 eV (0.9%), a wider cell (where the site was the same) by 0.02 eV (0.9%), and more held layers by 0.02 eV (1.2%), where the percentages are of those energies' mean size.", "method": "Plane-wave PAW DFT in our DFT code. rev-vdW-DF2 made the structures and vibrations, from starts that learned potentials proposed, and r²SCAN+rVV10, optB88-vdW and RPBE are single points on those structures. optB88-vdW is close kin to rev-vdW-DF2, so their agreement shows little. RPBE has no dispersion, so it binds large fragments too weakly, to the slab and to each other. A star marks what is adsorbed. Energies are electronic, with no zero-point energy unless they say so. PET-MAD ran with D3 dispersion. The slab is Al72Ru54, with its lowest 72 atoms held, in a cell of 1.61 nm² by 27.5 Å, with a dipole correction. Its k-mesh is 2×2 shifted for structures and 3×3 for energies, which are extrapolated from a Gaussian smearing of 0.2 eV. Each energy had a search for lower electronic states. rev-vdW-DF2's also tested for a magnet, and the other methods have spin only where it found one. In a bond or a structure the slab's atoms are marked (s) and the layer's (l), and z is from the slab's highest atom under the layer alone. Atoms count as bonded within 1.22 times the sum of their covalent radii plus 0.1 Å, and hollows of different stacking aren't told apart. Wavenumbers are with the slab held still, so by the reduced mass the stretch of a bond to one of its atoms is too low, by up to about half where that atom is much the lighter. The layer is held still too, so the stretch of a heavy atom's bond to one of its light atoms can be several times too low. The layer's copies are spectators, and whatever the equation names is added to them. Every structure has that same count, which stay whole on the slab but are arranged anew, and its energy is taken against the layer alone, as its own search arranged it, which needn't be the lowest way. What is added can squeeze the spectators into the rest of a small cell, which can cost more than on a wide face at this coverage. Only a metal atom that is added, bare or in a complex, may bond to spectators, and not if one of its ligands is their like. Any other bond to one counts as another species, and so as another step. Whether such a layer would form, or last at a process's temperature, isn't tested here. Each reactant and product is at its lowest found, in a cell of its own with the whole layer. But Al(CH3)2Cl* was sought by landing the free molecule, so a lower form may lie behind a barrier. A path may pass through such a form, and the values still count from the given one.", "the_layer_alone_in_rev-vdW-DF2": {"copies_by_their_bonds": {"O to 1 Al (×2)": 3, "C to 1 Al; O to 1 Al (×2)": 1}}, "search": "The learned potential PET-MAD began 18 scans and 40 guesses with the bonds half made, tried tops in 80 further arrangements of the spectators, and refined the lowest. Another search began from a low pose of Al(CH3)2Cl* that DFT had relaxed. DFT tried only the lowest few paths, and a lower one may exist. Moves between sites, of the spectators too, are taken to be faster than the step.", "known_errors": ["Against 15 barriers of small molecules on Ru, Rh, Ir and NiAl, derived from measurements (three are those of functionals that match molecular beams, one of them RPBE), the mean absolute error was 0.41 eV (46% of the mean size) in rev-vdW-DF2, 0.50 (55%) in r²SCAN+rVV10, 0.35 (39%) in optB88-vdW and 0.16 (18%) in RPBE. On average rev-vdW-DF2 put the 7 from the gas 0.56 eV (77%) too low, the 5 splittings on the surface 0.29 eV (31%) too low and the 3 recombinations 0.28 eV (22%) too high. In rev-vdW-DF2, 29 differences between them of over 0.2 eV (0.87 on average) were 58% off, and 86% had the right sign. So rev-vdW-DF2 missed our pass mark (0.2 eV and 25%, with differences under 50% off and 85% right in sign). RPBE met it. Trends between faces are barely tested. No measured case had a halogen, a precursor or a large ligand, or was on Mo or a silicide.", "In all 26 whole reactions that were checked against tabulated enthalpies (of metal halides, carbonyls and RuO₄), all four methods put the way from the gaseous precursor to the film too far uphill, by a mean 1.6 to 1.9 eV a molecule (47% to 57% of the mean size). Their spread doesn't show this error, and how it's shared among the steps is unknown.", "That check is of clean faces. Among spectators only two values were checked, water's binding among O on Ru and CO's barrier to burning among O on Rh (with 0.44 of a layer, against the measured 0.5), and the mean absolute error was 0.18 eV (20% of the mean size) in rev-vdW-DF2, 0.33 (37%) in r²SCAN+rVV10, 0.18 (21%) in optB88-vdW and 0.27 (30%) in RPBE. These are too few for a pass.", "A lower arrangement may exist. A fragment that is no step's reactant has seldom had such a start.", "Of 161 random states and tops on covered faces, a search twice as long from another seed found one lower by over 0.1 eV for 29 (18%), by 1.12 eV at most, and only a higher one for 25. It found one for 1 of the 2 that had none.", "In 14 random cases with no spin in the narrower cells, VASP's r²SCAN+rVV10 gave the saddles' heights over their two ends within 0.008 eV of this program's on average (1.0% of their mean size), and 0.04 eV at worst."], "outcome": "The top is a saddle that was converged on DFT's forces, with a negative curvature along its mode. DFT relaxations from its two sides gave the structures before and after it. Those could stop at 0.05 eV/Å, so either may be a shelf and no true minimum.", "top_above_the_reactants_eV": {"covered": {"rev-vdW-DF2": 1.04, "r²SCAN+rVV10": 1.11, "optB88-vdW": 1.11, "RPBE": 1.18, "range": "0.14 eV, 13% of their mean size (0.07 eV without RPBE)"}, "clean": {"rev-vdW-DF2": 0.88, "r²SCAN+rVV10": 1.2, "optB88-vdW": 0.81, "RPBE": 0.79}}, "top_above_the_free_molecule_eV": {"covered": {"rev-vdW-DF2": -0.8, "r²SCAN+rVV10": -1.0, "optB88-vdW": -0.94, "RPBE": 1.03, "range": "2.03 eV, 215% of their mean size (0.20 eV without RPBE)", "signs": "differ, but only by RPBE's"}, "clean": {"rev-vdW-DF2": -0.9, "r²SCAN+rVV10": -0.75, "optB88-vdW": -0.98, "RPBE": -0.1}}, "rise_of_the_top_from_the_clean_face_eV": {"rev-vdW-DF2": 0.1, "r²SCAN+rVV10": -0.24, "optB88-vdW": 0.04, "RPBE": 1.13, "range": "1.37 eV, 363% of their mean size (0.34 eV without RPBE)", "signs": "differ"}, "rates": {"about": "By transition-state theory, at kT/h over the highest in free energy of the top and the two sides, with no tunnelling, diffusion or count of equivalent paths. Where two fragments meet, a constant is per site, and is to be multiplied by both coverages. The adsorbate's atoms vibrate harmonically on a rigid slab, with imaginary modes and those under 50 cm⁻¹ raised to that, which understates the entropy of what is loosely bound. They leave out the layer's own vibrations and the entropy of its arrangements. The products apart have no energy here, so no rise to them is counted.", "°C": [200, 300, 400], "forward": {"rev-vdW-DF2_zero_point_change_to_the_top_eV": 0.01, "rev-vdW-DF2_prefactor_over_the_top_at_300_°C_per_s": "6.1e+11", "log10_rate_constant_per_s": {"rev-vdW-DF2": [0.6, 2.6, 3.9], "r²SCAN+rVV10": [-0.1, 2.0, 3.4], "optB88-vdW": [-0.1, 1.9, 3.4], "RPBE": [-0.8, 1.4, 2.9], "range": [1.4, 1.2, 1.0], "range_without_RPBE": [0.7, 0.7, 0.5]}}, "from_the_gas": {"about": "Of an ideal gas that is trapped at every collision, and then either leaves or takes this step, on 15 sites a nm². It assumes a free way to where the path begins, which may be a ready hole in the layer, so the real chance may be orders of magnitude lower.", "collisions_per_site_and_s_at_10_Pa": [8400.0, 7600.0, 7000.0], "log10_chance_per_collision_if_the_way_in_is_free": {"rev-vdW-DF2": [-0.1, -0.7, -1.5], "r²SCAN+rVV10": [0.0, 0.0, -0.3], "optB88-vdW": [0.0, -0.1, -0.6], "RPBE": [-18.8, -16.7, -15.2], "range": [18.8, 16.7, 14.9], "range_without_RPBE": [0.1, 0.7, 1.2]}}}, "in_rev-vdW-DF2": {"apart": {"Al(CH3)2Cl*": "Cl to 1 Al; Al to a spectator's O", "CH3*": "C to 1 Al"}, "along_the_path": {"before": {"eV_against_the_top_on_the_structures_mesh": -1.05, "parting_Al1–C6_Å": 1.97, "bonded": "Cl to 1 Al; Al to a spectator's O"}, "top": {"eV_against_the_top_on_the_structures_mesh": 0.0, "parting_Al1–C6_Å": 2.59, "bonded": "Al to 3 Al; C to 1 Al; Cl to 1 Al; Al to a spectator's O"}, "after": {"eV_against_the_top_on_the_structures_mesh": -0.04, "parting_Al1–C6_Å": 3.03, "bonded": "Al to 3 Al and 1 Ru; C to 1 Al; Cl to 1 Al; Al to a spectator's O"}}, "at_the_top": {"bonds_to_the_slab_Å": {"Al1–Al(s)": [2.76, 3.01, 3.13], "C6–Al(s)": [2.08], "Cl10–Al(s)": [2.3]}, "own_bonds_Å": {"Al1–C2": 1.98, "Al1–Cl10": 2.37}, "bader_charge_e": -0.47, "bader_charges_e": {"Al1": 1.95, "C2": -0.66, "C6": -0.79, "Cl10": -0.91}, "work_function_eV": {"the_layer_alone": 2.97, "with_it": 3.04}, "wavenumbers_cm-1": "59 102 116 135 149 168 199 236 263 277 350 358 413 569 609 643 662 711 1162 1165 1392 1406 1412 1423 2863 2934 2936 3010 3023 3049", "to_the_nearest_spectators_Å": ["Al1–O(l) 1.81", "H8–C(l) 2.49", "Cl10–C(l) 3.18"], "structure_Å": "Al1 0.00 0.00 2.06; C2 -0.38 -0.25 3.99; H3 -1.43 -0.49 4.19; H4 -0.15 0.69 4.50; H5 0.24 -1.05 4.43; C6 0.01 -2.59 2.05; H7 0.08 -3.68 1.90; H8 -0.64 -2.46 2.91; H9 1.04 -2.28 2.32; Cl10 -0.71 2.26 2.18; Al(s) -0.67 2.13 -0.12; Al(s) 1.58 -0.05 -0.20; Al(s) -0.59 -2.19 0.09; O(l) 1.74 0.25 1.61; C(l) -2.60 -3.99 3.05; C(l) -2.89 3.57 4.07"}}, "notes": ["Al(CH3)2Cl* is bound differently on the clean face (Al to 4 Al and 1 Ru; C to 1 Al; Cl to 1 Al), so the two faces' values are of unlike states.", "Some of the clean face's values are from a cell of another width."], "doubts": ["The barrier to getting through the layer from the gas has no estimate here, and may be what limits this step.", "Some of these results are doubtful; see the notes after them."], "notes_on_the_results": {"doubts": ["On a rigid slab the saddle has no imaginary mode, so its lowest one is left out of the rates."]}, "run_times": ["a search for a fragment's layers with the learned potential PET-MAD (266 atoms): 10,473 s on 16 vCPUs (AMD EPYC).", "anneals by molecular dynamics, and relaxations with a learned potential, and not DFT (182 atoms): 135 s on one shared H100.", "relaxations with a learned potential, and not DFT (182 atoms): 2 s on one shared H100.", "rev-vdW-DF2 relaxation of a slab in our DFT code, 4 runs (182 atoms): 1,372 to 1,521 s each on 16 vCPUs (AMD EPYC).", "rev-vdW-DF2 single point on a slab in our DFT code, with a search for lower electronic states, 4 runs (182 to 192 atoms): 48 to 1,594 s each on 16 vCPUs (AMD EPYC, Intel Xeon).", "a search for a fragment's poses with the learned potential PET-MAD (136 atoms): 870 s on 16 vCPUs (AMD EPYC).", "a search for a step's saddles with the learned potential PET-MAD, 3 runs (136 to 192 atoms): 2,246 to 4,980 s each on 16 vCPUs (AMD EPYC, Intel Xeon).", "a search for a fragment's poses among spectators with the learned potential PET-MAD (192 atoms): 2,043 s on 16 vCPUs (Intel Xeon).", "rev-vdW-DF2 search for a saddle and its ends in our DFT code, with the learned potential PET-MAD choosing the steps, 2 runs (192 atoms): 2,079 to 3,366 s each on 16 vCPUs (AMD EPYC, Intel Xeon).", "r²SCAN+rVV10 single point on a slab in our DFT code, with a search for lower electronic states, 2 runs (182 to 192 atoms): 230 to 467 s each on 16 vCPUs (AMD EPYC, Intel Xeon).", "optB88-vdW single point on a slab in our DFT code, with a search for lower electronic states, 2 runs (182 to 192 atoms): 196 to 203 s each on 16 vCPUs (Intel Xeon).", "RPBE single point on a slab in our DFT code, with a search for lower electronic states, 2 runs (182 to 192 atoms): 90 to 109 s each on 16 vCPUs (AMD EPYC, Intel Xeon).", "rev-vdW-DF2 force constants of an adsorbate by finite differences in our DFT code, 2 runs (192 atoms): 1,253 to 1,641 s each on 16 vCPUs (Intel Xeon)."]}